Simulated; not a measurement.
{"formula": "HfP2", "space_group": "Pnma", "property": "Bader charges", "method": {"name": "r²SCAN, with Bader's analysis of the density", "program": "our DFT code", "known_error": "In our tests on over 100 crystals, our DFT code's and VASP's mean charges of an element differed by 0.01 e in the median, and by about 0.3 e at most, in perchlorates, where our DFT code's match a calculation with all the electrons."}, "notes": ["Sites are numbered by element in the order of the structure's list, and are given only where an element's atoms differ by 0.05 e or more.", "A Bader charge is not an oxidation state: in a salt it's usually smaller, and in an alloy it also counts how the atoms share the space.", "Our own script averages the atoms' charges, and gives any maximum of the density on a bond between two like atoms of a non-metal or metalloid to those atoms.", "Electrons between the atoms, as in an electride, count as an atom's unless the density has a maximum there.", "The values leave out spin–orbit coupling.", "The remaining notes are on the crystal's structure and ground state.", "A real form can lie above another if it is made at high pressure or temperature. DFT can also misrank two forms, as r²SCAN puts rutile above anatase, and hcp Co above bcc."], "caution": "The crystal's structure or ground state is in some doubt; see the notes after the results.", "values": {"mean_charges_e": {"Hf": 1.85, "P": -0.93}, "charges_of_unlike_sites_e": {"P1": -1.22, "P2": -0.63}, "mean_basin_volumes_Å3": {"Hf": 12.3, "P": 18.4}}, "structure": {"cell": {"a": 6.475, "b": 3.506, "c": 8.672}, "sites": [["Hf", "4c", 0.2205, 0.25, 0.1633], ["P", "4c", 0.0933, 0.25, 0.8557], ["P", "4c", 0.1088, 0.25, 0.4607]], "relaxed_in": "r²SCAN", "starting_structure": "a calculated one from the Materials Project"}, "ground_state": {"method": "r²SCAN", "program": "our DFT code", "energy_above_hull_meV_per_atom": 6, "magnetic_order": "none"}, "notes_on_the_results": {"notes": ["The remaining notes are on the crystal's structure and ground state.", "The crystal lies 6 meV per atom above another structure of this formula, one from Alexandria in space group I4/mcm."]}, "run_times": {"this_property": ["Our DFT code, r²SCAN single point with Bader charges (12 atoms, 420 k-points): 20 s on 4 vCPUs (AMD EPYC)."]}}